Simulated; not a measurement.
{"formula": "CsInHfF6", "space_group": "P312", "property": "orbital make-up of the electronic states", "method": {"name": "r²SCAN, with Löwdin's projections of the states", "program": "our DFT code", "known_error": "In our tests on 61 crystals, our DFT code and VASP agreed within 0.05 eV on a centre and 1 point on a share nine times in ten, but another choice of orbitals often changes a share by 10 to 60% of itself, and typically moves a centre by 0.1 eV, or by 0.3 for an early metal's d and 0.7 for a metal's p."}, "notes": ["Our DFT code projects the states on free atoms' orbitals, made orthogonal by Löwdin's method, and our own script averages over energy, so counts and shares are approximate.", "A shell's centre is the mean energy of the middle 80% of its filled states, over all its element's atoms, and its marks are the means around their 10% and 90% points. Its count includes its share of the bonds, so a formally empty shell has one too.", "What a shell has below the lowest energy that is counted, as in the 2s bands of N, O and F, is left out, so its count can be short.", "Energies are from the valence-band top, and states are counted down to −12 eV, or −17 for Cs 5p and In 5s. A shell may have gaps between its marks, so its centre is a mean and needn't be a level. Weight in a distant band can pull a mark far out, and the centre too.", "The shares of the highest filled and the lowest empty state are means over any states that are degenerate with them. Those within 0.3 eV can differ, since a flatter band nearby can outweigh that state.", "The rest of the states lies in shells that aren't named, such as most elements' outer s, or in no orbital, as between the atoms. Most metals' empty p shells aren't projected on, so their neighbours' counts and shares take in part of that weight.", "The empty d shell of Cs isn't projected on, so the other atoms' shares take in part of that weight.", "These states are calculated without spin–orbit coupling, which would split Cs 5p, Hf 5d and In 5p.", "The remaining notes are on the crystal's structure and ground state.", "The gap of a halide in r²SCAN is typically 25 to 35% too narrow, by our tests."], "structure": {"cell": {"a": 6.578, "c": 5.638}, "sites": [["Cs", "1a", 0, 0, 0], ["In", "1d", "1/3", "2/3", 0.5], ["Hf", "1f", "2/3", "1/3", 0.5], ["F", "6l", 0.4164, 0.0775, 0.6992]], "relaxed_in": "r²SCAN", "starting_structure": "a calculated one from the Alexandria database"}, "values": {"filled_shells": {"Cs 5p": {"electrons_per_atom": 6.0, "centre_eV": -6.55, "lower_mark_eV": -6.6, "upper_mark_eV": -5.4}, "In 5s": {"electrons_per_atom": 1.9, "centre_eV": -0.87, "lower_mark_eV": -4.9, "upper_mark_eV": 0.0}, "In 5p": {"electrons_per_atom": 0.3, "centre_eV": -4.06, "lower_mark_eV": -5.6, "upper_mark_eV": -3.2}, "Hf 5d": {"electrons_per_atom": 1.4, "centre_eV": -4.7, "lower_mark_eV": -5.0, "upper_mark_eV": -4.2}, "F 2p": {"electrons_per_atom": 5.6, "centre_eV": -3.69, "lower_mark_eV": -4.9, "upper_mark_eV": -2.9}}, "shares_within_0.3_eV_of_the_valence_band_top_percent": {"In 5s": 72, "F 2p": 22, "Hf 5d": 1, "the rest": 4}, "shares_within_0.3_eV_of_the_conduction_band_bottom_percent": {"In 5p": 82, "F 2p": 4, "Hf 5d": 2, "the rest": 12}, "shares_of_the_highest_filled_state_percent": {"In 5s": 74, "F 2p": 23, "Hf 5d": 1, "the rest": 1}, "shares_of_the_lowest_empty_state_percent": {"In 5p": 75, "F 2p": 5, "the rest": 20}}, "ground_state": {"method": "r²SCAN", "program": "our DFT code", "energy_above_hull_meV_per_atom": 82, "magnetic_order": "none"}, "notes_on_the_results": {"notes": ["The highest energy at which Cs 5p holds most of the states is −6.44 eV, and the next band begins 1.30 eV above that."]}, "run_times": {"this_property": ["Our DFT code, r²SCAN single point with density of states (9 atoms, 5×5×5 k-mesh, 10×10×10 k-mesh for the density of states): 23 s on 16 vCPUs (Intel Xeon)."]}}